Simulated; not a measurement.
{"series": "dissociative adsorption, as the face changes (reaction: SiF₄(g) → SiF₃* + F*; crystal: 4H-SiC; cover of the other sites: H)", "what_changes": "the face", "about": "These values are gathered from the members' own records, and the series may have further members that aren't given here. A pair of members is compared in the methods that have both. The methods disagree on it if two put it in opposite orders, each by more than any stated margin, and it's otherwise too close to tell if one is within that margin. Signs are counted likewise. A percentage is null where the mean size is within the margin. Agreement between methods doesn't show that they're right.", "quantities": [{"quantity": "the barrier from the lowest earlier minimum on the surface to the saddle, in eV", "methods_and_checks": ["Plane-wave PAW DFT on slabs in the DFT code, with no zero-point terms. A learned potential proposed the structures, r²SCAN+rVV10 converged them, and any other method is a single point on those. This sort of step missed our check against measurements. Against 3 measured activation energies of hydrides' and HCl's sticking on Si(001) and Ge(001), with zero-point terms added and the lowest of our mechanisms for each, r²SCAN+rVV10 was off by 0.33 eV on average (98% of their mean size), and too low in each. On the same structures the error was 0.26 eV (77%) in HSE06-D3(BJ), 0.21 eV (62%) in rev-vdW-DF2, 0.19 eV (57%) in RPBE. An apparent activation energy of sticking is only a rough measure of the saddle's energy from the gas. RPBE has no dispersion term, so can put a state that dispersion binds, as it does a large adsorbed molecule, far too high. The methods' agreement is therefore also counted without it."], "members": [{"member": "(000-1) with bilayer steps, at two neighbouring atoms of a step's edge (bare Si and bare Si)", "note": "Its own record lists a doubt. The program warned of one of its states in rev-vdW-DF2 and RPBE.", "r²SCAN+rVV10": 0.29, "HSE06-D3(BJ)": 0.31, "rev-vdW-DF2": 0.09, "RPBE": 0.33}, {"member": "(000-1), at two neighbouring top atoms (bare C and bare C)", "note": "Its own record lists a doubt. One of its states has partly filled levels, and so no true spin state.", "r²SCAN+rVV10": 0.54, "HSE06-D3(BJ)": 0.76, "rev-vdW-DF2": 0.34, "RPBE": 0.66}, {"member": "(0001) with bilayer steps, at two neighbouring atoms of a step's edge (bare C and bare C)", "note": "Its own record lists a doubt.", "r²SCAN+rVV10": 1.38, "HSE06-D3(BJ)": 1.59, "rev-vdW-DF2": 1.12, "RPBE": 1.66}, {"member": "(0001), at two neighbouring top atoms (bare Si and bare Si)", "note": "No path was found."}, {"member": "(11-20), at two bonded surface atoms (bare Si and bare C)", "r²SCAN+rVV10": 0.15, "HSE06-D3(BJ)": 0.14, "rev-vdW-DF2": 0.19, "RPBE": 0.42, "ωB97M-V": 0.1}], "agreement": {"margin": 0.03, "all methods but RPBE": {"on_each_member's_sign": {"agree": 4, "disagree": 0}, "on_each_pair's_order": {"agree": 5, "disagree": 1}}, "all methods": {"on_each_member's_sign": {"agree": 4, "disagree": 0}, "on_each_pair's_order": {"agree": 5, "disagree": 1}}, "HSE06-D3(BJ) against r²SCAN+rVV10": {"on_each_member's_sign": {"agree": 4, "disagree": 0}, "on_each_pair's_order": {"agree": 6, "disagree": 0}, "mean_difference": 0.11, "mean_absolute_difference_as_percent_of_the_mean_size": 19.5, "mean_absolute_difference_in_changes_between_members_as_percent_of_their_mean_size": 22.3}, "rev-vdW-DF2 against r²SCAN+rVV10": {"on_each_member's_sign": {"agree": 4, "disagree": 0}, "on_each_pair's_order": {"agree": 5, "disagree": 1}, "mean_difference": -0.155, "mean_absolute_difference_as_percent_of_the_mean_size": 29.7, "mean_absolute_difference_in_changes_between_members_as_percent_of_their_mean_size": 22.8}, "RPBE against r²SCAN+rVV10": {"on_each_member's_sign": {"agree": 4, "disagree": 0}, "on_each_pair's_order": {"agree": 5, "disagree": 1}, "mean_difference": 0.178, "mean_absolute_difference_as_percent_of_the_mean_size": 30.1, "mean_absolute_difference_in_changes_between_members_as_percent_of_their_mean_size": 22.1}}}, {"quantity": "the largest rise on the whole way from the reactants to the products, any desorption included, in eV", "methods_and_checks": ["Plane-wave PAW DFT on slabs in the DFT code, with no zero-point terms. A learned potential proposed the structures, r²SCAN+rVV10 converged them, and any other method is a single point on those. This sort of step missed our check against measurements. Against 3 measured activation energies of hydrides' and HCl's sticking on Si(001) and Ge(001), with zero-point terms added and the lowest of our mechanisms for each, r²SCAN+rVV10 was off by 0.33 eV on average (98% of their mean size), and too low in each. On the same structures the error was 0.26 eV (77%) in HSE06-D3(BJ), 0.21 eV (62%) in rev-vdW-DF2, 0.19 eV (57%) in RPBE. An apparent activation energy of sticking is only a rough measure of the saddle's energy from the gas. RPBE has no dispersion term, so can put a state that dispersion binds, as it does a large adsorbed molecule, far too high. The methods' agreement is therefore also counted without it."], "members": [{"member": "(000-1) with bilayer steps, at two neighbouring atoms of a step's edge (bare Si and bare Si)", "note": "Its own record lists a doubt. The program warned of one of its states in rev-vdW-DF2 and RPBE.", "r²SCAN+rVV10": 0.29, "HSE06-D3(BJ)": 0.31, "rev-vdW-DF2": 0.09, "RPBE": 0.41}, {"member": "(000-1), at two neighbouring top atoms (bare C and bare C)", "note": "Its own record lists a doubt. One of its states has partly filled levels, and so no true spin state.", "r²SCAN+rVV10": 0.54, "HSE06-D3(BJ)": 0.76, "rev-vdW-DF2": 0.34, "RPBE": 0.82}, {"member": "(0001) with bilayer steps, at two neighbouring atoms of a step's edge (bare C and bare C)", "note": "Its own record lists a doubt.", "r²SCAN+rVV10": 1.38, "HSE06-D3(BJ)": 1.59, "rev-vdW-DF2": 1.12, "RPBE": 1.79}, {"member": "(0001), at two neighbouring top atoms (bare Si and bare Si)", "note": "No path was found."}, {"member": "(11-20), at two bonded surface atoms (bare Si and bare C)", "r²SCAN+rVV10": 0.15, "HSE06-D3(BJ)": 0.14, "rev-vdW-DF2": 0.19, "RPBE": 0.57, "ωB97M-V": 0.1}], "agreement": {"margin": 0.03, "all methods but RPBE": {"on_each_member's_sign": {"agree": 4, "disagree": 0}, "on_each_pair's_order": {"agree": 5, "disagree": 1}}, "all methods": {"on_each_member's_sign": {"agree": 4, "disagree": 0}, "on_each_pair's_order": {"agree": 5, "disagree": 1}}, "HSE06-D3(BJ) against r²SCAN+rVV10": {"on_each_member's_sign": {"agree": 4, "disagree": 0}, "on_each_pair's_order": {"agree": 6, "disagree": 0}, "mean_difference": 0.11, "mean_absolute_difference_as_percent_of_the_mean_size": 19.5, "mean_absolute_difference_in_changes_between_members_as_percent_of_their_mean_size": 22.3}, "rev-vdW-DF2 against r²SCAN+rVV10": {"on_each_member's_sign": {"agree": 4, "disagree": 0}, "on_each_pair's_order": {"agree": 5, "disagree": 1}, "mean_difference": -0.155, "mean_absolute_difference_as_percent_of_the_mean_size": 29.7, "mean_absolute_difference_in_changes_between_members_as_percent_of_their_mean_size": 22.8}, "RPBE against r²SCAN+rVV10": {"on_each_member's_sign": {"agree": 4, "disagree": 0}, "on_each_pair's_order": {"agree": 5, "disagree": 1}, "mean_difference": 0.307, "mean_absolute_difference_as_percent_of_the_mean_size": 52.1, "mean_absolute_difference_in_changes_between_members_as_percent_of_their_mean_size": 26.1}}}, {"quantity": "the saddle's energy from the gas, in eV", "methods_and_checks": ["Plane-wave PAW DFT on slabs in the DFT code, with no zero-point terms. A learned potential proposed the structures, r²SCAN+rVV10 converged them, and any other method is a single point on those. This sort of step missed our check against measurements. Against 3 measured activation energies of hydrides' and HCl's sticking on Si(001) and Ge(001), with zero-point terms added and the lowest of our mechanisms for each, r²SCAN+rVV10 was off by 0.33 eV on average (98% of their mean size), and too low in each. On the same structures the error was 0.26 eV (77%) in HSE06-D3(BJ), 0.21 eV (62%) in rev-vdW-DF2, 0.19 eV (57%) in RPBE. An apparent activation energy of sticking is only a rough measure of the saddle's energy from the gas. RPBE has no dispersion term, so can put a state that dispersion binds, as it does a large adsorbed molecule, far too high. The methods' agreement is therefore also counted without it."], "members": [{"member": "(000-1) with bilayer steps, at two neighbouring atoms of a step's edge (bare Si and bare Si)", "note": "Its own record lists a doubt. The program warned of one of its states in RPBE.", "r²SCAN+rVV10": -0.01, "HSE06-D3(BJ)": -0.03, "rev-vdW-DF2": -0.17, "RPBE": 0.41}, {"member": "(000-1), at two neighbouring top atoms (bare C and bare C)", "note": "Its own record lists a doubt. One of its states has partly filled levels, and so no true spin state.", "r²SCAN+rVV10": 0.22, "HSE06-D3(BJ)": 0.4, "rev-vdW-DF2": 0.06, "RPBE": 0.82}, {"member": "(0001) with bilayer steps, at two neighbouring atoms of a step's edge (bare C and bare C)", "note": "Its own record lists a doubt.", "r²SCAN+rVV10": 1.15, "HSE06-D3(BJ)": 1.31, "rev-vdW-DF2": 0.93, "RPBE": 1.79}, {"member": "(0001), at two neighbouring top atoms (bare Si and bare Si)", "note": "No path was found."}, {"member": "(11-20), at two bonded surface atoms (bare Si and bare C)", "r²SCAN+rVV10": -0.22, "HSE06-D3(BJ)": -0.25, "rev-vdW-DF2": -0.09, "RPBE": 0.57, "ωB97M-V": -0.31}], "agreement": {"margin": 0.03, "all methods but RPBE": {"on_each_member's_sign": {"agree": 3, "disagree": 0, "too_close_to_tell": 1}, "on_each_pair's_order": {"agree": 5, "disagree": 1}}, "all methods": {"on_each_member's_sign": {"agree": 2, "disagree": 2}, "on_each_pair's_order": {"agree": 5, "disagree": 1}}, "HSE06-D3(BJ) against r²SCAN+rVV10": {"on_each_member's_sign": {"agree": 3, "disagree": 0, "too_close_to_tell": 1}, "on_each_pair's_order": {"agree": 6, "disagree": 0}, "mean_difference": 0.0725, "mean_absolute_difference_as_percent_of_the_mean_size": 24.4, "mean_absolute_difference_in_changes_between_members_as_percent_of_their_mean_size": 18.7}, "rev-vdW-DF2 against r²SCAN+rVV10": {"on_each_member's_sign": {"agree": 3, "disagree": 0, "too_close_to_tell": 1}, "on_each_pair's_order": {"agree": 5, "disagree": 1}, "mean_difference": -0.102, "mean_absolute_difference_as_percent_of_the_mean_size": 41.9, "mean_absolute_difference_in_changes_between_members_as_percent_of_their_mean_size": 24.2}, "RPBE against r²SCAN+rVV10": {"on_each_member's_sign": {"agree": 2, "disagree": 1, "too_close_to_tell": 1}, "on_each_pair's_order": {"agree": 5, "disagree": 1}, "mean_difference": 0.613, "mean_absolute_difference_as_percent_of_the_mean_size": 153.1, "mean_absolute_difference_in_changes_between_members_as_percent_of_their_mean_size": 26.5}}}, {"quantity": "the adsorption energy, in eV", "methods_and_checks": ["Plane-wave PAW DFT on slabs in the DFT code, with no zero-point terms. A learned potential proposed the structures, r²SCAN+rVV10 converged them, and any other method is a single point on those. This sort of step missed our check against measurements. Against 3 measured activation energies of hydrides' and HCl's sticking on Si(001) and Ge(001), with zero-point terms added and the lowest of our mechanisms for each, r²SCAN+rVV10 was off by 0.33 eV on average (98% of their mean size), and too low in each. On the same structures the error was 0.26 eV (77%) in HSE06-D3(BJ), 0.21 eV (62%) in rev-vdW-DF2, 0.19 eV (57%) in RPBE. An apparent activation energy of sticking is only a rough measure of the saddle's energy from the gas. RPBE has no dispersion term, so can put a state that dispersion binds, as it does a large adsorbed molecule, far too high. The methods' agreement is therefore also counted without it."], "members": [{"member": "(000-1) with bilayer steps, at two neighbouring atoms of a step's edge (bare Si and bare Si)", "note": "Its own record lists a doubt. The program warned of one of its states in rev-vdW-DF2 and RPBE.", "r²SCAN+rVV10": -0.3, "HSE06-D3(BJ)": -0.34, "rev-vdW-DF2": -0.26, "RPBE": 0.08}, {"member": "(000-1), at two neighbouring top atoms (bare C and bare C)", "note": "Its own record lists a doubt. One of its states has partly filled levels, and so no true spin state.", "r²SCAN+rVV10": -0.32, "HSE06-D3(BJ)": -0.36, "rev-vdW-DF2": -0.27, "RPBE": 0.16}, {"member": "(0001) with bilayer steps, at two neighbouring atoms of a step's edge (bare C and bare C)", "note": "Its own record lists a doubt.", "r²SCAN+rVV10": -0.24, "HSE06-D3(BJ)": -0.27, "rev-vdW-DF2": -0.19, "RPBE": 0.14}, {"member": "(11-20), at two bonded surface atoms (bare Si and bare C)", "r²SCAN+rVV10": -0.36, "HSE06-D3(BJ)": -0.39, "rev-vdW-DF2": -0.28, "RPBE": 0.14, "ωB97M-V": -0.4}], "agreement": {"margin": 0.03, "all methods but RPBE": {"on_each_member's_sign": {"agree": 4, "disagree": 0}, "on_each_pair's_order": {"agree": 3, "disagree": 0, "too_close_to_tell": 3}}, "all methods": {"on_each_member's_sign": {"agree": 0, "disagree": 4}, "on_each_pair's_order": {"agree": 1, "disagree": 1, "too_close_to_tell": 4}}, "HSE06-D3(BJ) against r²SCAN+rVV10": {"on_each_member's_sign": {"agree": 4, "disagree": 0}, "on_each_pair's_order": {"agree": 4, "disagree": 0, "too_close_to_tell": 2}, "mean_difference": -0.035, "mean_absolute_difference_as_percent_of_the_mean_size": 11.5, "mean_absolute_difference_in_changes_between_members_as_percent_of_their_mean_size": 10.5}, "rev-vdW-DF2 against r²SCAN+rVV10": {"on_each_member's_sign": {"agree": 4, "disagree": 0}, "on_each_pair's_order": {"agree": 3, "disagree": 0, "too_close_to_tell": 3}, "mean_difference": 0.055, "mean_absolute_difference_as_percent_of_the_mean_size": 18.0, "mean_absolute_difference_in_changes_between_members_as_percent_of_their_mean_size": 31.6}, "RPBE against r²SCAN+rVV10": {"on_each_member's_sign": {"agree": 0, "disagree": 4}, "on_each_pair's_order": {"agree": 1, "disagree": 1, "too_close_to_tell": 4}, "mean_difference": 0.435, "mean_absolute_difference_as_percent_of_the_mean_size": 142.6, "mean_absolute_difference_in_changes_between_members_as_percent_of_their_mean_size": 121.1}}}, {"quantity": "the reaction energy, in eV", "methods_and_checks": ["Plane-wave PAW DFT on slabs in the DFT code, with no zero-point terms. A learned potential proposed the structures, r²SCAN+rVV10 converged them, and any other method is a single point on those. This sort of step missed our check against measurements. Against 3 measured activation energies of hydrides' and HCl's sticking on Si(001) and Ge(001), with zero-point terms added and the lowest of our mechanisms for each, r²SCAN+rVV10 was off by 0.33 eV on average (98% of their mean size), and too low in each. On the same structures the error was 0.26 eV (77%) in HSE06-D3(BJ), 0.21 eV (62%) in rev-vdW-DF2, 0.19 eV (57%) in RPBE. An apparent activation energy of sticking is only a rough measure of the saddle's energy from the gas. RPBE has no dispersion term, so can put a state that dispersion binds, as it does a large adsorbed molecule, far too high. The methods' agreement is therefore also counted without it."], "members": [{"member": "(000-1) with bilayer steps, at two neighbouring atoms of a step's edge (bare Si and bare Si)", "note": "Its own record lists a doubt. The program warned of one of its states in RPBE.", "r²SCAN+rVV10": -3.1, "HSE06-D3(BJ)": -3.33, "rev-vdW-DF2": -3.08, "RPBE": -2.32}, {"member": "(000-1), at two neighbouring top atoms (bare C and bare C)", "note": "Its own record lists a doubt. One of its states has partly filled levels, and so no true spin state.", "r²SCAN+rVV10": -1.82, "HSE06-D3(BJ)": -2.1, "rev-vdW-DF2": -2.03, "RPBE": -1.14}, {"member": "(0001) with bilayer steps, at two neighbouring atoms of a step's edge (bare C and bare C)", "note": "Its own record lists a doubt.", "r²SCAN+rVV10": -0.78, "HSE06-D3(BJ)": -1.06, "rev-vdW-DF2": -1.01, "RPBE": -0.03}, {"member": "(0001), at two neighbouring top atoms (bare Si and bare Si)", "note": "Its own record lists a doubt.", "r²SCAN+rVV10": -2.87, "HSE06-D3(BJ)": -3.12, "rev-vdW-DF2": -2.87, "RPBE": -2.11, "ωB97M-V": -3.3}, {"member": "(11-20), at two bonded surface atoms (bare Si and bare C)", "r²SCAN+rVV10": -2.8, "HSE06-D3(BJ)": -2.86, "rev-vdW-DF2": -2.51, "RPBE": -1.57, "ωB97M-V": -2.92}], "agreement": {"margin": 0.03, "all methods but RPBE": {"on_each_member's_sign": {"agree": 5, "disagree": 0}, "on_each_pair's_order": {"agree": 10, "disagree": 0}}, "all methods": {"on_each_member's_sign": {"agree": 4, "disagree": 0, "too_close_to_tell": 1}, "on_each_pair's_order": {"agree": 10, "disagree": 0}}, "HSE06-D3(BJ) against r²SCAN+rVV10": {"on_each_member's_sign": {"agree": 5, "disagree": 0}, "on_each_pair's_order": {"agree": 10, "disagree": 0}, "mean_difference": -0.22, "mean_absolute_difference_as_percent_of_the_mean_size": 9.7, "mean_absolute_difference_in_changes_between_members_as_percent_of_their_mean_size": 8.6}, "rev-vdW-DF2 against r²SCAN+rVV10": {"on_each_member's_sign": {"agree": 5, "disagree": 0}, "on_each_pair's_order": {"agree": 10, "disagree": 0}, "mean_difference": -0.026, "mean_absolute_difference_as_percent_of_the_mean_size": 6.6, "mean_absolute_difference_in_changes_between_members_as_percent_of_their_mean_size": 22.3}, "ωB97M-V against r²SCAN+rVV10": {"on_each_member's_sign": {"agree": 2, "disagree": 0}, "on_each_pair's_order": {"agree": 1, "disagree": 0}, "mean_difference": -0.275, "mean_absolute_difference_as_percent_of_the_mean_size": 9.7, "mean_absolute_difference_in_changes_between_members_as_percent_of_their_mean_size": 442.9}, "RPBE against r²SCAN+rVV10": {"on_each_member's_sign": {"agree": 4, "disagree": 0, "too_close_to_tell": 1}, "on_each_pair's_order": {"agree": 10, "disagree": 0}, "mean_difference": 0.84, "mean_absolute_difference_as_percent_of_the_mean_size": 36.9, "mean_absolute_difference_in_changes_between_members_as_percent_of_their_mean_size": 19.9}}}]}